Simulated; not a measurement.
{"formula": "ZrNb2W", "space_group": "P4/mmm", "property": "Bader charges", "method": {"name": "r²SCAN, with Bader's analysis of the density", "program": "our DFT code", "known_error": "In our tests on over 100 crystals, our DFT code's and VASP's mean charges of an element differed by 0.01 e in the median, and by about 0.3 e at most, in perchlorates, where our DFT code's match a calculation with all the electrons."}, "notes": ["A Bader charge is not an oxidation state: in a salt it's usually smaller, and in an alloy it also counts how the atoms share the space.", "Our own script averages the atoms' charges, and gives any maximum of the density on a bond between two like atoms of a non-metal or metalloid to those atoms.", "Electrons between the atoms, as in an electride, count as an atom's unless the density has a maximum there.", "The values leave out spin–orbit coupling."], "structure": {"cell": {"a": 3.265, "c": 6.968}, "sites": [["Zr", "1a", 0, 0, 0], ["Nb", "2h", 0.5, 0.5, 0.2768], ["W", "1b", 0, 0, 0.5]], "relaxed_in": "r²SCAN", "starting_structure": "a calculated one from the Alexandria database"}, "values": {"mean_charges_e": {"Zr": 0.69, "Nb": 0.06, "W": -0.82}, "mean_basin_volumes_Å3": {"Zr": 17.4, "Nb": 18.3, "W": 20.2}}, "ground_state": {"method": "r²SCAN", "program": "our DFT code", "energy_above_hull_meV_per_atom": 118, "magnetic_order": "none"}, "run_times": {"this_property": ["Our DFT code, r²SCAN single point with Bader charges (4 atoms, 2,800 k-points): 23 s on 4 vCPUs (Intel Xeon)."]}}